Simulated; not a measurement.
{"material": "amorphous Ge₁₄S₄₇Se₂₃Te₁₆", "family": "infrared chalcogenide glasses", "design": {"base": "S", "second": "Se", "second_percent": 23, "third": "Te", "third_percent": 16, "fourth": "Ge", "fourth_percent": 14}, "nominal_atomic_percent": {"Ge": 14.0, "S": 47.0, "Se": 23.0, "Te": 16.0}, "method": "One cell of this glass, which learned potentials quenched from the melt and DFT then relaxed. One cell's values scatter about the glass's. The melts were cooled under a load, which was chosen to bring six trial glasses near their measured densities. So fast a quench leaves more disorder than a real glass has, and the composition may really crystallise or unmix. VASP then calculated the cells in r²SCAN+rVV10 at one k-point, without spin. A cell counts as relaxed if no force is over 0.15 eV/Å. A learned potential proposes how the ions follow a strain or a field, and directions in which it slides are pinned. That can leave one cell's modulus a fifth too high. The moduli are Voigt's averages, an upper bound. Neighbours are counted within 0.4 Å of the sum of their covalent radii but not across four-membered rings, and their means are over the atoms. The mean bond length averages each kind of bond's median. The formation energy is from the elements' crystals and molecules, whose runs had their own cutoff and k-meshes, with no correction. The electrons' responses are plain r²SCAN's. The spectrum is of independent electrons on a finer mesh, with the empty bands raised by HSE06's shift. Tauc's line is fitted where α is 100,000 to 400,000 per cm. The index is at 1550 nm, from that spectrum alone. The index leaves out the defects' absorption, below the Tauc gap or under 0.25 eV in r²SCAN. A nearly gapless cell's index can be a fifth from the others'.", "check_against_measurements": {"summary": "Against measurements on chalcogenide films and glasses, this method's mean error, and its root-mean-square error in a change, were: density 3% low and 4% (32 cases, and 1 with no value); Young's modulus 14% low and 20% (32 cases); index 7% high and 11% (18 cases); dielectric constant κ 4% high and 24% (8 cases, and 2 with no value); Tauc gap 22% low and 29% (27 cases). Over amorphous materials of all sorts, they were 1% high and 2% for 50 bond lengths, and 1% high and 13% for 53 coordination numbers. Between like materials the Tauc gap did no better than predicting no change. There were too few cases to judge dielectric constant κ. No formation energy or thermal conductivity was compared.", "properties": {"density": {"bar": "met", "least_change_taken_as_resolved": "10%"}, "Young's modulus": {"bar": "missed, with an error in a change of 20%, against a bar of 13% and 44% for predicting no change", "least_change_taken_as_resolved": "22%"}, "refractive index": {"bar": "missed, with an error in a change of 11%, against a bar of 3.5% and 22% for predicting no change", "least_change_taken_as_resolved": "13%"}, "mean bond length": {"bar": "missed, with an error in a change of 2.7% among films, against a bar of 2% and 22% for predicting no change", "least_change_taken_as_resolved": "4%"}, "mean coordination number": {"bar": "missed, with an error in a change of 13% (15% among films), against a bar of 10% and 69% for predicting no change", "least_change_taken_as_resolved": "17%"}}, "failed": {"Tauc gap, between like materials": "an error in a change of 29%, against a bar of 9% and 24% for predicting no change"}}, "atoms_in_the_cell": {"Ge": 14, "S": 47, "Se": 23, "Te": 16}, "density_g_per_cm3": 3.636, "youngs_modulus_gpa": 16.178, "mean_coordination": 2.3, "mean_bond_length_angstrom": 2.308, "formation_energy_ev_per_atom": -0.055, "bulk_modulus_gpa": 12.003, "shear_modulus_gpa": 6.343, "failures": [], "structure_from_the_learned_potential": {"cubic_cell_side_angstrom": 14.353, "positions_angstrom": {"Ge": [[13.268, 6.408, 3.443], [6.955, 5.049, 8.409], [8.06, 11.451, 1.236], [13.846, 7.579, 6.611], [10.085, 0.798, 5.228], [1.062, 4.533, 5.525], [3.715, 10.128, 4.312], [10.798, 7.877, 5.194], [13.008, 8.091, 0.36], [10.047, 1.86, 2.288], [12.901, 1.733, 0.561], [1.472, 2.046, 0.536], [10.387, 9.66, 0.83], [5.811, 12.586, 2.648]], "S": [[5.932, 11.68, 0.582], [14.353, 8.058, 4.483], [12.557, 7.297, 10.119], [6.149, 4.583, 2.386], [7.153, 7.203, 9.083], [2.972, 0.684, 13.814], [14.257, 2.746, 13.45], [3.301, 9.852, 6.502], [5.927, 3.643, 0.609], [11.637, 9.932, 4.979], [1.619, 2.542, 6.354], [9.606, 11.424, 14.009], [5.159, 5.92, 11.337], [5.738, 11.084, 4.282], [3.038, 3.24, 3.207], [7.99, 13.082, 2.755], [0.041, 8.683, 13.068], [3.796, 7.99, 3.74], [5.893, 8.041, 7.679], [11.927, 9.073, 10.876], [2.86, 3.594, 10.489], [2.046, 7.24, 10.649], [10.862, 13.004, 6.454], [4.047, 13.201, 10.671], [11.072, 6.745, 3.281], [8.671, 9.543, 2.266], [8.398, 1.271, 0.836], [4.04, 2.314, 9.384], [2.556, 3.868, 1.27], [8.171, 0.17, 6.324], [9.324, 2.76, 4.143], [1.942, 10.16, 1.367], [11.44, 3.256, 1.223], [11.547, 2.012, 6.434], [14.02, 9.39, 7.943], [6.847, 8.105, 13.37], [11.951, 14.223, 14.17], [11.789, 6.73, 6.813], [2.927, 4.944, 4.305], [2.796, 13.254, 0.384], [0.87, 13.468, 11.796], [4.908, 4.995, 7.437], [14.039, 6.369, 1.344], [8.537, 4.455, 6.969], [13.581, 4.365, 4.272], [7.214, 3.715, 10.207], [4.242, 6.883, 7.971]], "Se": [[10.77, 7.637, 14.017], [6.836, 6.676, 2.022], [3.917, 4.246, 12.315], [11.06, 14.282, 3.188], [4.541, 0.237, 5.273], [8.503, 8.093, 5.672], [2.641, 9.452, 10.42], [10.604, 4.58, 11.827], [12.597, 10.069, 1.586], [6.316, 9.584, 11.814], [1.955, 11.313, 3.249], [13.063, 0.529, 7.204], [14.223, 11.087, 6.547], [0.956, 5.924, 7.443], [3.119, 0.305, 9.28], [8.846, 2.331, 9.667], [5.839, 12.359, 9.7], [0.137, 0.985, 2.154], [10.717, 3.758, 9.605], [4.515, 0.186, 2.916], [7.955, 3.187, 14.18], [9.714, 9.078, 10.948], [7.085, 6.125, 12.335]], "Te": [[7.81, 5.75, 5.032], [7.742, 13.206, 11.286], [3.822, 10.116, 12.514], [9.055, 10.073, 8.669], [0.146, 2.317, 8.254], [6.402, 1.777, 6.005], [1.691, 6.887, 12.956], [9.613, 12.709, 9.292], [12.033, 0.761, 10.304], [4.705, 8.032, 1.499], [9.689, 11.351, 5.237], [10.387, 0.784, 12.586], [1.093, 11.772, 13.683], [2.221, 11.911, 7.047], [12.942, 5.566, 11.809], [13.283, 12.663, 10.636]]}}, "structure_relaxed_by_dft": {"cubic_cell_side_angstrom": 14.284, "positions_angstrom": {"Ge": [[12.987, 6.411, 3.474], [6.893, 4.971, 8.434], [7.988, 11.391, 1.198], [13.494, 7.683, 6.601], [9.837, 1.407, 5.09], [0.925, 4.722, 5.505], [3.709, 10.332, 4.515], [10.46, 7.951, 5.146], [12.896, 7.988, 0.378], [10.019, 1.813, 2.12], [12.901, 1.619, 0.426], [1.55, 2.013, 0.406], [10.259, 9.538, 0.797], [5.844, 12.677, 2.656]], "S": [[5.862, 11.74, 0.595], [14.052, 8.108, 4.474], [12.55, 7.293, 10.008], [5.986, 4.546, 2.409], [7.004, 7.141, 9.143], [3.139, 0.641, 13.77], [14.233, 2.561, 13.178], [3.349, 10.274, 6.733], [5.933, 3.597, 0.63], [11.2, 10.068, 4.874], [1.741, 2.782, 6.263], [9.52, 11.305, 13.88], [5.15, 5.65, 11.476], [5.773, 11.171, 4.299], [2.862, 3.385, 3.181], [8.068, 13.017, 2.739], [0.093, 8.649, 13.136], [3.773, 8.151, 4.075], [5.71, 7.96, 7.74], [11.833, 8.951, 10.905], [3.099, 3.227, 10.429], [2.046, 7.082, 10.786], [10.605, 12.712, 7.368], [4.374, 12.814, 10.077], [10.794, 6.794, 3.253], [8.533, 9.465, 2.22], [8.414, 1.186, 0.645], [4.353, 2.143, 9.193], [2.582, 3.881, 1.178], [8.166, 0.46, 6.292], [9.03, 2.987, 3.738], [1.962, 10.161, 1.531], [11.458, 3.182, 1.098], [11.267, 2.337, 6.546], [13.531, 9.58, 7.821], [6.803, 7.964, 13.441], [11.868, 14.027, 14.073], [11.446, 6.804, 6.786], [2.684, 5.187, 4.129], [2.904, 13.202, 0.499], [1.316, 13.283, 11.582], [4.83, 4.889, 7.46], [13.868, 6.271, 1.426], [8.438, 4.504, 6.898], [13.317, 4.39, 4.362], [7.351, 3.658, 10.227], [4.117, 6.755, 8.017]], "Se": [[10.652, 7.495, 13.944], [6.645, 6.669, 2.132], [4.123, 3.74, 12.292], [11.064, 0.137, 3.456], [4.507, 0.32, 5.299], [8.147, 8.133, 5.594], [2.759, 9.273, 10.328], [10.868, 4.427, 11.806], [12.458, 9.986, 1.562], [6.48, 9.496, 11.888], [1.947, 11.427, 3.361], [12.888, 0.769, 6.675], [13.969, 11.091, 6.257], [0.712, 6.063, 7.46], [3.458, 0.166, 8.857], [8.972, 2.303, 9.567], [6.106, 11.971, 9.017], [0.23, 0.962, 2.051], [10.883, 3.669, 9.546], [4.551, 0.353, 2.941], [7.983, 3.214, 14.121], [9.615, 8.814, 11.051], [7.116, 6.026, 12.372]], "Te": [[7.513, 5.77, 4.984], [7.865, 13.134, 10.582], [3.92, 10.118, 12.349], [8.968, 9.509, 8.602], [0.258, 2.078, 8.01], [6.291, 1.956, 5.991], [1.875, 6.988, 13.11], [10.105, 11.815, 9.646], [12.155, 0.394, 10.151], [4.516, 8.118, 1.781], [9.423, 11.464, 5.723], [10.42, 0.652, 12.359], [1.3, 11.691, 13.619], [1.844, 12.114, 7.041], [13.113, 5.538, 11.632], [13.654, 12.388, 10.567]]}}, "run_times": ["melt and quench on a learned NEP in LAMMPS, and an anneal on PET-MAD-S 1.6, 6 runs (100 atoms): 852 to 1,096 s each on 4 vCPUs (AMD EPYC, Intel Xeon).", "r²SCAN+rVV10 relaxation in VASP, 6 runs (100 atoms): 532 to 2,038 s each on 16 vCPUs (AMD EPYC, Intel Xeon).", "r²SCAN response to a field in VASP, with no result, 2 runs: 116 to 121 s each on 16 vCPUs (AMD EPYC, Intel Xeon).", "r²SCAN+rVV10 elastic constants in VASP, 6 runs (100 atoms): 731 to 1,396 s each on 16 vCPUs (AMD EPYC).", "HSE06 levels in VASP, 4 runs (100 atoms): 176 to 1,462 s each on 16 vCPUs (AMD EPYC).", "r²SCAN optical spectrum in VASP, 4 runs (100 atoms): 635 to 1,355 s each on 16 vCPUs (AMD EPYC, Intel Xeon).", "r²SCAN response to a field in VASP, 2 runs (100 atoms): 1,551 to 2,762 s each on 16 vCPUs (Intel Xeon).", "r²SCAN+rVV10 force constants in VASP (100 atoms): 521 s on 16 vCPUs (Intel Xeon)."]}